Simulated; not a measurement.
{"formula": "Na2Ti6O13", "space_group": "C2/m", "property": "the paramagnet's gap, local moments and mass enhancement, from its d electrons' repulsion", "method": {"name": "DFT+DMFT, starting from the crystal as relaxed in r²SCAN", "program": "w2dynamics 1.1.5; Quantum ESPRESSO 7.5; TRIQS 4.0.2", "settings": {"double_counting": "following", "kelvin": 600, "anion_u": true}, "run_in": "r²SCAN+DMFT at 600 K", "by_quantity": ["band gap: r²SCAN+DMFT at 600 K, paramagnetic"], "in_general": "Dynamical mean-field theory solves open d shells' density–density repulsion by quantum Monte Carlo, without magnetic order, spin–orbit coupling or correlations between atoms. It starts from DFT, with a fixed U lowering anions' p levels. U is from linear response (±0.5 eV), and J 70% of the atom's. Gaps are mostly within 1 eV of measurement (Fe₂O₃'s is nearly doubled), γ within about threefold. Some Mott insulators stay metallic. Its bands are r²SCAN's, or PBEsol's if that loop fails, lets a d count run away or loses a high spin. In our tests its gaps on r²SCAN's and PBEsol's bands differed by up to about 0.8 eV, either way. On r²SCAN's its γ was lower in 9 of 10 metals, typically by 15%, and so further below measurement in 8. On r²SCAN's bands over a third of the high-spin oxides of Mn, Fe and Co didn't settle, and so got no values. On PBEsol's, the fluoride MnF₂'s gap is 2 to 4 eV too narrow. Quantum ESPRESSO gives the bands and U. TRIQS gives the orbitals and lattice sums, and w2dynamics the Monte Carlo, which TRIQS repeats. Our own scripts run the loop, fit the self-energy, and derive gaps, masses and γ.", "caveats": ["A broad band may give none, though it holds many states. The gap is found from a self-energy that is continued from imaginary frequencies, so gaps that differ by under about 0.4 eV may differ only by noise.", "Hund's coupling, the double counting and the use of a U on anions were chosen here to suit measured gaps, masses and heat capacities, perhaps including this crystal's."]}, "structure": {"cell": {"a": 15.103, "b": 3.727, "c": 9.204, "beta": 98.97}, "sites": [["Na", "4i", 0.4618, 0, 0.2667], ["Ti", "4i", 0.1148, 0, 0.0956], ["Ti", "4i", 0.1655, 0, 0.4356], ["Ti", "4i", 0.227, 0, 0.7696], ["O", "2a", 0, 0, 0], ["O", "4i", 0.0699, 0, 0.2917], ["O", "4i", 0.1262, 0, 0.6141], ["O", "4i", 0.1625, 0, 0.9127], ["O", "4i", 0.2407, 0, 0.2464], ["O", "4i", 0.2974, 0, 0.571], ["O", "4i", 0.3557, 0, 0.8819]], "relaxed_in": "r²SCAN", "starting_structure": "a measured one from the Crystallography Open Database"}, "values": {"paramagnet's_state_by_DMFT_(insulator_semimetal_bad_metal_damped_metal_or_Fermi_liquid)": "insulator", "paramagnet's_gap_by_DMFT_in_eV": 5.1, "magnetic_ions'_share_of_the_states_at_the_poorer_edge_of_the_gap_by_DMFT_taken_as_0_if_there_is_no_gap_or_a_wide_band_sets_it_in_%": 0, "mass_enhancement_by_DMFT": null, "electronic_heat_capacity_coefficient_γ_by_DMFT_per_formula_unit_in_mJ/(mol_K²)": null, "paramagnet's_largest_lasting_local_moment_along_one_axis_by_DMFT_in_μB": 0.0, "largest_instantaneous_local_moment_along_one_axis_by_DMFT_in_μB": 1.16}, "notes_on_the_results": {"notes": ["DFT+DMFT of the paramagnet at 600 K, by w2dynamics and TRIQS on Quantum ESPRESSO's r²SCAN bands without spin (with a GGA's pseudopotentials). The p levels are lowered by a fixed U, from linear response in other compounds: 8 eV on O. The d shells have U from linear response in PBEsol and J at 70% of the free atom's: 4.6 and 0.57 eV for Ti1; 4.6 and 0.57 eV for Ti2; 4.6 and 0.57 eV for Ti3.", "The paramagnet is an insulator, with a gap of 5.1 eV, where the bands have a gap of 4.5 eV. In their nearest 0.5 eV, the main bodies of states are 1% Ti1 d, 2% Ti2 d and 2% Ti3 d on the filled side and 40% Ti1 d, 22% Ti2 d and 33% Ti3 d on the empty one.", "Ti1's d shell holds 1.46 electrons with its share of the bonds (1.67 in the bands), and that number fluctuates by ±0.93. Electrons in each orbital: t₂g 0.22; t₂g 0.23; t₂g 0.25; eg 0.38; eg 0.38.", "Ti1's moment is 1.14 μB at any instant, as a root mean square along one axis, and 0.01 μB of that lasts rather than being screened. Its d states peak at about −5.2, +2.8, +3.8, +4.8 and +6.6 eV from the middle of the gap.", "Ti2's d shell holds 1.49 electrons with its share of the bonds (1.72 in the bands), and that number fluctuates by ±0.94. Electrons in each orbital: 0.23; 0.25; 0.26; 0.37; 0.39.", "Ti2's moment is 1.16 μB at any instant, as a root mean square along one axis, and 0.02 μB of that lasts rather than being screened. Its d states peak at about +3.3 and +5.6 eV from the middle of the gap.", "Ti3's d shell holds 1.50 electrons with its share of the bonds (1.72 in the bands), and that number fluctuates by ±0.94. Electrons in each orbital, lowest level first (x lies along a, and z at right angles to a and b): mixed 0.20; mixed 0.27; mixed 0.28; mixed 0.36; dxz 0.39.", "Ti3's moment is 1.16 μB at any instant, as a root mean square along one axis, and 0.02 μB of that lasts rather than being screened. Its d states peak at about −5.2, +3.4 and +5.4 eV from the middle of the gap. Peaks that lie over 1 eV away are rough, and may merge. A broad band may give none, though it holds many states. The gap is found from a self-energy that is continued from imaginary frequencies, so gaps that differ by under about 0.4 eV may differ only by noise."]}, "run_times": {"this_calculation": ["Quantum ESPRESSO, DFPT@PBEsol linear-response Hubbard U with its ground state (21 atoms, 3 perturbed atoms, coarse k- and q-meshes): 25 min on 16 vCPUs (AMD EPYC)."]}}